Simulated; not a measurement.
{"formula": "KUOS2", "space_group": "P2_1/m", "property": "effective masses", "method": {"name": "r²SCAN+rVV10 without spin–orbit coupling or phonons, as the bare bands' conductivity masses, averaged over each edge's carriers at 300 K", "program": "The DFT code and BoltzTraP2 26.3.1"}, "notes": ["A carrier's mass is the harmonic mean over directions.", "The distance to the next band is the least at one k-point, among the states within 0.1 eV of the edge.", "The masses are averaged over magnetic domains.", "The moments are held in their order, which a real crystal may have lost at 300 K. Another order, even of nearly the same energy, can halve or double a heavy mass.", "Values are capped at 50 mₑ. A heavier mass is only rough, and the interpolation's noise can make it far too light.", "In reality an actinide's 5f bands are much changed by spin–orbit coupling and by correlation, which are left out, so the figures for any edge that is made of them are only a rough guide.", "The remaining notes are on the crystal's structure and ground state.", "A partly filled 5f shell has several states in r²SCAN, and a calculation can end in one that is up to 0.1 eV per atom above the lowest, with another gap and another ranking of the magnetic orders.", "The ground state's moments on uranium are the spins alone, without the orbital moments that spin–orbit coupling brings. The real moments on uranium, and their order, may be quite different, or they may vanish.", "r²SCAN puts the filled 5f levels of uranium too high and the empty ones too low, so the real gap may be much wider than r²SCAN's.", "With spin–orbit coupling a gap in r²SCAN+rVV10 is usually too narrow, so it needn't be nearer the real one than the gap without.", "r²SCAN+rVV10 can choose the wrong magnetic order, or give one to a crystal that really has none."], "caution": "Some of these results are doubtful; see the notes after them.", "structure": {"cell": {"a": 7.336, "b": 4.072, "c": 8.614, "beta": 105.27}, "sites": [["K", "2e", 0.1964, 0.25, 0.3153], ["U", "2e", 0.3069, 0.25, 0.8197], ["O", "2e", 0.0469, 0.25, 0.7576], ["S", "2e", 0.6589, 0.25, 0.3697], ["S", "2e", 0.6856, 0.25, 0.9592]], "relaxed_in": "r²SCAN+rVV10", "starting_structure": "a calculated one from the Alexandria database"}, "values": {"electron_mass_mₑ": 28, "electron_masses_by_direction_mₑ": {"along b": 11, "at 12° from the normal to the ab plane": "over 50", "at 12° from a": "over 50"}, "electron_density_of_states_mass_mₑ": 12, "effective_density_of_conduction_states_at_300_K_per_cm3": 1.1e+21, "distance_to_the_next_conduction_band_of_its_spin_eV": 0.04, "hole_mass_mₑ": "over 50", "hole_masses_by_direction_mₑ": {"at 10° from the normal to the ab plane": "over 50", "along b": "over 50", "at 10° from a": "over 50"}, "hole_density_of_states_mass_mₑ": 30, "effective_density_of_valence_states_at_300_K_per_cm3": 4.1e+21, "distance_to_the_next_valence_band_of_its_spin_eV": 0.04}, "ground_state": {"method": "r²SCAN+rVV10", "program": "dft", "energy_above_hull_meV_per_atom": 60, "magnetic_order": "antiferromagnetic"}, "notes_on_the_results": {"notes": ["Electrons: 10.8 mₑ along b, 100 at 12° from the normal to the ab plane and 220 at 12° from a, with a harmonic mean of 28.2. Their density-of-states mass, with all bands and valleys, is 12.1 mₑ. At the edge's own wavevector, the next band of its spin lies 0.17 eV higher. Among the states within 0.1 eV of the edge, that vertical distance falls to about 0.04 eV.", "Holes: 940 mₑ at 10° from the normal to the ab plane, 1800 along b and 2900 at 10° from a, with a harmonic mean of 1500. Their density-of-states mass, with all bands and valleys, is 29.7 mₑ. At the edge's own wavevector, the next band of its spin lies 0.05 eV lower. Among the states within 0.1 eV of the edge, that vertical distance falls to about 0.04 eV.", "HSE06 puts a band edge in another valley, so the masses may differ from these.", "The gap of these bands, 1.01 eV, is well under HSE06's, 3.00, so their edges may be other states than the real ones, or have other shapes.", "The magnetic cell is twice as large as the crystal's primitive cell. That folds the bands, so the next band can be the same one, brought from another wavevector."], "on_the_method": {"known_error": "We have no test on magnets or on bands as narrow as its electrons' and holes', whose masses depend strongly on the functional, and whose real carriers often hop as small polarons."}}, "run_times": {"this_property": ["r²SCAN+rVV10 single point with band energies, 5 runs (20 atoms, 80 k-points, spin-polarised): from 16 s (bands at 1 k-point) to 87 s (bands at 244 k-points) on 16 vCPUs, summing to 4.2 min.", "BoltzTraP2, band interpolation and Boltzmann transport (20 atoms, 16 bands, 265 irreducible k-points): 4 s on 4 vCPUs (AMD EPYC).", "Together these used 67 vCPU-minutes."]}}